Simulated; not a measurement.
{"formula": "DyCo3B2", "space_group": "P6/mmm", "property": "Bader charges", "method": {"name": "r²SCAN, with Bader's analysis of the density", "program": "our DFT code", "known_error": "In our tests on ten compounds of lanthanides with 4f in the core, our DFT code's charge on the lanthanide was 0.03 to 0.08 e higher than VASP's, and no other element's differed by more."}, "notes": ["A Bader charge is not an oxidation state: in a salt it's usually smaller, and in an alloy it also counts how the atoms share the space.", "Our own script averages the atoms' charges, and gives any maximum of the density on a bond between two like atoms of a non-metal or metalloid to those atoms.", "Electrons between the atoms, as in an electride, count as an atom's unless the density has a maximum there.", "The remaining notes are on the crystal's structure and ground state.", "Dy is calculated as trivalent, with its 4f electrons held in the core, so their moment and levels are left out. Its PAW file is pslibrary's, regenerated with an added f projector that was set by agreement with VASP.", "r²SCAN puts the magnetic metals Cr, Fe and Co too low in energy beside many of their compounds, so one that has been made can seem unstable, most of all where that element is among its competing phases.", "r²SCAN can give a metal moments that are too large, or that the real one lacks, and can choose the wrong order."], "values": {"mean_charges_e": {"Dy": 1.5, "Co": -0.18, "B": -0.48}, "mean_basin_volumes_Å3": {"Dy": 13.9, "Co": 11.1, "B": 8.4}}, "structure": {"cell": {"a": 5.022, "c": 2.936}, "sites": [["Dy", "1a", 0, 0, 0], ["Co", "3g", 0.5, 0, 0.5], ["B", "2c", "1/3", "2/3", 0]], "relaxed_in": "r²SCAN", "starting_structure": "a measured one from the Crystallography Open Database"}, "ground_state": {"method": "r²SCAN", "program": "our DFT code", "energy_above_hull_meV_per_atom": 20, "magnetic_order_without_4f_moments": "antiferromagnetic"}, "run_times": {"this_property": ["Our DFT code, r²SCAN single point with Bader charges (12 atoms, 850 k-points, spin-polarised): 51 s on 16 vCPUs (AMD EPYC)."]}}